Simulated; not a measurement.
{"series": "Interstitial F at the 90° Shockley partial (single period) in diamond-cubic elements", "what_changes": "the host", "about": "These values are gathered from the members' own records, and the series may have further members that aren't given here. A pair of members is compared in the methods that have both. The methods disagree on it if two put it in opposite orders, each by more than any stated margin, and it's otherwise too close to tell if one is within that margin. Signs are counted likewise. A percentage is null where the mean size is within the margin. Agreement between methods doesn't show that they're right.", "quantities": [{"quantity": "the binding energy at the best place found, with the Fermi level at mid-gap unless a note says otherwise, in eV (positive for attraction)", "methods_and_checks": ["Plane-wave PAW DFT, on periodic arrays of dislocations 1 to 4 nm apart. r²SCAN relaxed the structures, and the other methods are single points. This kind of calculation missed its small check against measurements. In Si, r²SCAN binds neutral O 44% and neutral B 90% more strongly than measured, and neutral Au 53% more weakly, though measurements average over sites. A weaker check of sites, mostly against images of nitride alloys, passed with 9 of 10: in eight cases in GaN, AlN and diamond (four from one experiment) r²SCAN puts the solute on the observed side of the core, as its size alone would, and in GaN it picks the dislocation that gathers more Al, but not the one that gathers more Mg. Binding energies in other hosts, and the charge levels, are unchecked."], "members": [{"member": "Si", "note": "Its charge is +1 at the core and +1 in the perfect crystal. Its record lists doubts.", "r²SCAN": 0.83, "HSE06": 0.8, "dielectric-dependent r²SCAN hybrid": 0.83}, {"member": "Ge", "note": "Its charge is −1 at the core and −1 in the perfect crystal. Its record lists doubts.", "r²SCAN": 0.66, "HSE06": 0.63, "dielectric-dependent r²SCAN hybrid": 0.66}], "agreement": {"margin": 0.03, "all methods": {"on_each_member's_sign": {"agree": 2, "disagree": 0}, "on_each_pair's_order": {"agree": 1, "disagree": 0}}, "HSE06 against r²SCAN": {"on_each_member's_sign": {"agree": 2, "disagree": 0}, "on_each_pair's_order": {"agree": 1, "disagree": 0}, "mean_difference": -0.03, "mean_absolute_difference_as_percent_of_the_mean_size": 4.0, "mean_absolute_difference_in_changes_between_members_as_percent_of_their_mean_size": 0.0}, "dielectric-dependent r²SCAN hybrid against r²SCAN": {"on_each_member's_sign": {"agree": 2, "disagree": 0}, "on_each_pair's_order": {"agree": 1, "disagree": 0}, "mean_difference": 0.0, "mean_absolute_difference_as_percent_of_the_mean_size": 0.0, "mean_absolute_difference_in_changes_between_members_as_percent_of_their_mean_size": 0.0}}}]}